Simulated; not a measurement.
{"series": "Ions by the loss of Cl from SnHₙCl, in the gas", "what_changes": "the number of H ligands, n", "about": "These values are gathered from the members' own records, and the series may have further members that aren't given here. A pair of members is compared in the methods that have both. The methods disagree on it if two put it in opposite orders, each by more than any stated margin, and it's otherwise too close to tell if one is within that margin. Signs are counted likewise. A percentage is null where the mean size is within the margin. Agreement between methods doesn't show that they're right.", "quantities": [{"quantity": "the threshold at 0 K of dissociative attachment, with the electron on what is lost, in eV", "methods_and_checks": ["A threshold is the least energy that an electron has to bring for the parts at rest, with no barrier or resonance calculated, and a negative one means that the step gives out energy. Single points in PySCF, in a triple-zeta basis with diffuse functions (quadruple zeta for CCSD(T)), on ωB97X-D3(BJ) structures, with a shared spin–orbit shift and, unless the value is vertical, zero-point energy. A member may never have been made. Each ion has the lowest form that any start reached. Other isomers weren't searched for, and may lie lower. Thresholds of attachment aren't checked against measurements."], "members": [{"member": "e⁻ + SnCl → Sn + Cl⁻", "note": "One determinant may give only part of the spin–orbit lowering of the free Sn, so thresholds that produce it may be too high.", "ωB97M-V": 0.3, "PBE0-D3(BJ)": 0.37, "r²SCAN-D4": 0.39, "B2GP-PLYP-D3(BJ)": 0.35, "CCSD(T)": 0.28}, {"member": "e⁻ + SnHCl → SnH + Cl⁻", "ωB97M-V": 0.26, "PBE0-D3(BJ)": 0.32, "r²SCAN-D4": 0.31, "B2GP-PLYP-D3(BJ)": 0.32, "CCSD(T)": 0.28}, {"member": "e⁻ + SnH2Cl → SnH2 + Cl⁻", "ωB97M-V": -0.73, "PBE0-D3(BJ)": -0.59, "r²SCAN-D4": -0.53, "B2GP-PLYP-D3(BJ)": -0.71, "CCSD(T)": -0.75}, {"member": "e⁻ + SnH3Cl → SnH3 + Cl⁻", "ωB97M-V": 0.37, "PBE0-D3(BJ)": 0.4, "r²SCAN-D4": 0.34, "B2GP-PLYP-D3(BJ)": 0.41, "CCSD(T)": 0.41}], "agreement": {"margin": 0.05, "all methods": {"on_each_member's_sign": {"agree": 4, "disagree": 0}, "on_each_pair's_order": {"agree": 3, "disagree": 0, "too_close_to_tell": 3}}, "PBE0-D3(BJ) against ωB97M-V": {"on_each_member's_sign": {"agree": 4, "disagree": 0}, "on_each_pair's_order": {"agree": 4, "disagree": 0, "too_close_to_tell": 2}, "mean_difference": 0.075, "mean_absolute_difference_as_percent_of_the_mean_size": 18.1, "mean_absolute_difference_in_changes_between_members_as_percent_of_their_mean_size": 10.2}, "r²SCAN-D4 against ωB97M-V": {"on_each_member's_sign": {"agree": 4, "disagree": 0}, "on_each_pair's_order": {"agree": 3, "disagree": 0, "too_close_to_tell": 3}, "mean_difference": 0.0775, "mean_absolute_difference_as_percent_of_the_mean_size": 22.3, "mean_absolute_difference_in_changes_between_members_as_percent_of_their_mean_size": 21.9}, "B2GP-PLYP-D3(BJ) against ωB97M-V": {"on_each_member's_sign": {"agree": 4, "disagree": 0}, "on_each_pair's_order": {"agree": 5, "disagree": 0, "too_close_to_tell": 1}, "mean_difference": 0.0425, "mean_absolute_difference_as_percent_of_the_mean_size": 10.2, "mean_absolute_difference_in_changes_between_members_as_percent_of_their_mean_size": 3.9}, "CCSD(T) against ωB97M-V": {"on_each_member's_sign": {"agree": 4, "disagree": 0}, "on_each_pair's_order": {"agree": 5, "disagree": 0, "too_close_to_tell": 1}, "mean_difference": 0.005, "mean_absolute_difference_as_percent_of_the_mean_size": 6.0, "mean_absolute_difference_in_changes_between_members_as_percent_of_their_mean_size": 6.6}}}, {"quantity": "the threshold at 0 K of dissociative ionisation, in eV", "methods_and_checks": ["A threshold is the least energy that an electron has to bring for the parts at rest, with no barrier or resonance calculated, and a negative one means that the step gives out energy. Single points in PySCF, in a triple-zeta basis with diffuse functions (quadruple zeta for CCSD(T)), on ωB97X-D3(BJ) structures, with a shared spin–orbit shift and, unless the value is vertical, zero-point energy. A member may never have been made. Each ion has the lowest form that any start reached. Other isomers weren't searched for, and may lie lower. The check that follows covers only the members that are marked as within it. On 16 measured thresholds of dissociative ionisation (of halomethanes, three hydrides and three carbonyls), ωB97M-V is off by a mean of 0.25 eV (2.1%), which passes the limit of 3% that was set beforehand, as do its trends."], "members": [{"member": "e⁻ + SnCl → Sn⁺ + Cl + 2 e⁻", "ωB97M-V": 10.92, "PBE0-D3(BJ)": 11.04, "r²SCAN-D4": 11.21, "B2GP-PLYP-D3(BJ)": 10.92, "CCSD(T)": 10.94}, {"member": "e⁻ + SnHCl → SnH⁺ + Cl + 2 e⁻", "ωB97M-V": 11.11, "PBE0-D3(BJ)": 11.2, "r²SCAN-D4": 11.35, "B2GP-PLYP-D3(BJ)": 11.09, "CCSD(T)": 11.11}, {"member": "e⁻ + SnH2Cl → SnH2⁺ (as loosely held pieces) + Cl + 2 e⁻", "note": "SnH2⁺ has 2 stretched or broken Sn–H bonds (2.47 Å) and 1 new H–H contact at a bonding distance (0.76 Å). Without the long bonds, its pieces are Sn (Hirshfeld charge +0.86) and H2 (Hirshfeld charge +0.14). So this value isn't comparable with an intact ion's.", "ωB97M-V": 10.57, "PBE0-D3(BJ)": 10.68, "r²SCAN-D4": 10.86, "B2GP-PLYP-D3(BJ)": 10.42, "CCSD(T)": 10.52}, {"member": "e⁻ + SnH3Cl → SnH3⁺ + Cl + 2 e⁻", "ωB97M-V": 11.52, "PBE0-D3(BJ)": 11.55, "r²SCAN-D4": 11.65, "B2GP-PLYP-D3(BJ)": 11.48, "CCSD(T)": 11.55}], "agreement": {"margin": 0.05, "all methods": {"on_each_member's_sign": {"agree": 4, "disagree": 0}, "on_each_pair's_order": {"agree": 6, "disagree": 0}}, "PBE0-D3(BJ) against ωB97M-V": {"on_each_member's_sign": {"agree": 4, "disagree": 0}, "on_each_pair's_order": {"agree": 6, "disagree": 0}, "mean_difference": 0.0875, "mean_absolute_difference_as_percent_of_the_mean_size": 0.8, "mean_absolute_difference_in_changes_between_members_as_percent_of_their_mean_size": 9.5}, "r²SCAN-D4 against ωB97M-V": {"on_each_member's_sign": {"agree": 4, "disagree": 0}, "on_each_pair's_order": {"agree": 6, "disagree": 0}, "mean_difference": 0.238, "mean_absolute_difference_as_percent_of_the_mean_size": 2.2, "mean_absolute_difference_in_changes_between_members_as_percent_of_their_mean_size": 17.4}, "B2GP-PLYP-D3(BJ) against ωB97M-V": {"on_each_member's_sign": {"agree": 4, "disagree": 0}, "on_each_pair's_order": {"agree": 6, "disagree": 0}, "mean_difference": -0.0525, "mean_absolute_difference_as_percent_of_the_mean_size": 0.5, "mean_absolute_difference_in_changes_between_members_as_percent_of_their_mean_size": 15.5}, "CCSD(T) against ωB97M-V": {"on_each_member's_sign": {"agree": 4, "disagree": 0}, "on_each_pair's_order": {"agree": 6, "disagree": 0}, "mean_difference": 0.0, "mean_absolute_difference_as_percent_of_the_mean_size": 0.2, "mean_absolute_difference_in_changes_between_members_as_percent_of_their_mean_size": 8.6}}}, {"quantity": "the threshold at 0 K of dissociative attachment, with the electron on what remains, in eV", "methods_and_checks": ["A threshold is the least energy that an electron has to bring for the parts at rest, with no barrier or resonance calculated, and a negative one means that the step gives out energy. Single points in PySCF, in a triple-zeta basis with diffuse functions (quadruple zeta for CCSD(T)), on ωB97X-D3(BJ) structures, with a shared spin–orbit shift and, unless the value is vertical, zero-point energy. A member may never have been made. Each ion has the lowest form that any start reached. Other isomers weren't searched for, and may lie lower. Thresholds of attachment aren't checked against measurements."], "members": [{"member": "e⁻ + SnCl → Sn⁻ + Cl", "ωB97M-V": 2.77, "PBE0-D3(BJ)": 2.64, "r²SCAN-D4": 2.6, "B2GP-PLYP-D3(BJ)": 2.73, "CCSD(T)": 2.57}, {"member": "e⁻ + SnHCl → SnH⁻ + Cl", "ωB97M-V": 2.76, "PBE0-D3(BJ)": 2.63, "r²SCAN-D4": 2.56, "B2GP-PLYP-D3(BJ)": 2.74, "CCSD(T)": 2.63}, {"member": "e⁻ + SnH2Cl → SnH2⁻ + Cl", "ωB97M-V": 1.72, "PBE0-D3(BJ)": 1.69, "r²SCAN-D4": 1.7, "B2GP-PLYP-D3(BJ)": 1.68, "CCSD(T)": 1.6}, {"member": "e⁻ + SnH3Cl → SnH3⁻ + Cl", "ωB97M-V": 2.1, "PBE0-D3(BJ)": 2.09, "r²SCAN-D4": 2.07, "B2GP-PLYP-D3(BJ)": 2.1, "CCSD(T)": 2.05}], "agreement": {"margin": 0.05, "all methods": {"on_each_member's_sign": {"agree": 4, "disagree": 0}, "on_each_pair's_order": {"agree": 5, "disagree": 0, "too_close_to_tell": 1}}, "PBE0-D3(BJ) against ωB97M-V": {"on_each_member's_sign": {"agree": 4, "disagree": 0}, "on_each_pair's_order": {"agree": 5, "disagree": 0, "too_close_to_tell": 1}, "mean_difference": -0.075, "mean_absolute_difference_as_percent_of_the_mean_size": 3.2, "mean_absolute_difference_in_changes_between_members_as_percent_of_their_mean_size": 12.1}, "r²SCAN-D4 against ωB97M-V": {"on_each_member's_sign": {"agree": 4, "disagree": 0}, "on_each_pair's_order": {"agree": 5, "disagree": 0, "too_close_to_tell": 1}, "mean_difference": -0.105, "mean_absolute_difference_as_percent_of_the_mean_size": 4.5, "mean_absolute_difference_in_changes_between_members_as_percent_of_their_mean_size": 17.8}, "B2GP-PLYP-D3(BJ) against ωB97M-V": {"on_each_member's_sign": {"agree": 4, "disagree": 0}, "on_each_pair's_order": {"agree": 5, "disagree": 0, "too_close_to_tell": 1}, "mean_difference": -0.025, "mean_absolute_difference_as_percent_of_the_mean_size": 1.1, "mean_absolute_difference_in_changes_between_members_as_percent_of_their_mean_size": 3.7}, "CCSD(T) against ωB97M-V": {"on_each_member's_sign": {"agree": 4, "disagree": 0}, "on_each_pair's_order": {"agree": 5, "disagree": 0, "too_close_to_tell": 1}, "mean_difference": -0.125, "mean_absolute_difference_as_percent_of_the_mean_size": 5.3, "mean_absolute_difference_in_changes_between_members_as_percent_of_their_mean_size": 12.1}}}]}